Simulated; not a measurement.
{"formula": "YCo2In5", "space_group": "Immm", "property": "magnetic ordering temperature, exchange couplings and magnons", "method": {"name": "r²SCAN linear response, with a classical Monte Carlo", "program": "The DFT code and UppASD 6.0.2"}, "notes": ["The spins are turned slightly, with all the electrons free to relax, and the energy is mapped on E = −Σ J e·e over pairs of unit vectors, so a positive J favours parallel spins.", "The model leaves out anisotropy, which can hold a collinear order against a small gain.", "The Curie–Weiss temperature is much rougher than an ordering temperature, and can have the wrong sign where couplings compete.", "A coupling's neighbours are the number of such pairs that an atom of its first site has, on average.", "The remaining notes are on the crystal's structure and ground state.", "r²SCAN puts the magnetic metals Cr, Fe and Co too low in energy beside many of their compounds, so one that has been made can seem unstable, most of all where that element is among its competing phases."], "caution": "Some of these results are doubtful; see the notes after them.", "structure": {"cell": {"a": 4.093, "b": 7.887, "c": 10.413}, "sites": [["Y", "2a", 0, 0, 0], ["Co", "4j", 0.5, 0, 0.2483], ["In", "2d", 0.5, 0, 0.5], ["In", "8l", 0, 0.1992, 0.3472]], "relaxed_in": "r²SCAN", "starting_structure": "a guess, made by putting other elements into a known structure and scaling its cell"}, "values": {"neel_temperature_K": null, "mean_field_temperature_K": null, "curie_weiss_temperature_K": 93, "model_keeps_the_order": false, "magnon_bandwidth_meV": null, "mean_spins_with_what_they_induce_μB": {"Co": 1.19}, "chief_couplings": [{"pair": "Co–Co", "distance_Å": 4.09, "neighbours": 2, "spins": "parallel", "J_meV": 20.9}, {"pair": "Co–Co", "distance_Å": 5.24, "neighbours": 1, "spins": "parallel", "J_meV": 9.5}, {"pair": "Co–Co", "distance_Å": 6.6, "neighbours": 2, "spins": "parallel", "J_meV": -2.4}, {"pair": "Co–Co", "distance_Å": 6.65, "neighbours": 2, "spins": "parallel", "J_meV": -4.4}, {"pair": "Co–Co", "distance_Å": 6.84, "neighbours": 8, "spins": "opposed", "J_meV": -2.3}, {"pair": "Co–Co", "distance_Å": 8.19, "neighbours": 2, "spins": "parallel", "J_meV": 2.6}, {"pair": "Co–Co", "distance_Å": 10.41, "neighbours": 2, "spins": "parallel", "J_meV": 2.9}]}, "ground_state": {"method": "r²SCAN", "program": "dft", "energy_above_hull_meV_per_atom": 197, "magnetic_order": "antiferromagnetic"}, "notes_on_the_results": {"notes": ["In this calculation it is a metal. The moment on Y (0.12 μB) counts as induced, and not as a spin. Induced moments are by Hirshfeld's partitioning.", "All of one atom's couplings add up to: Co +66.2 meV. In such a sum each counts as positive where it favours this order. The model fades them out between 12 and 24 Å, and each sum is of the faded ones, though the chief couplings are given whole. In the model, parallel spins lie 21 meV per spin above this order, with the structure held.", "Cooled in UppASD, the model ends in another collinear order, 5.7 meV per spin below this order. That gain is 14.6% of the cooled state's energy. In that state the Co–Co pairs at 5.24 Å that are parallel in this order have a mean cosine of −1.00, and the Co–Co pairs at 6.65 Å that are parallel in this order have a mean cosine of −1.00.", "In a classical Monte Carlo (UppASD) the cooled state orders at 214 K, against 300 K in mean field. Since that state isn't the collinear order that was calculated, neither of its temperatures is given as a value. Couplings from small turns may not hold so far from the calculated order, so they suggest only that turning some spins would lower it. Moments this small change their size as they turn, which the model leaves out, so the temperatures may be wrong by a factor of two or more.", "The response is on a k-mesh of 360 points, with a smearing of 0.1 eV.", "A metal's distant couplings converge slowly. In our test on 142 metals of up to 16 atoms, by the force theorem, a k-mesh 1.5 times as fine, with the couplings faded out by 36 Å, changed the mean-field temperature by a median 1%. It changed those stiffnesses and magnon speeds that we would give as values by a median 3%, and one in ten by over 14%, and it reversed the order's stability against small turns in 9 of the metals.", "The remaining notes are on the crystal's structure and ground state.", "Only some starts reach its moments, and DFT often gives such a metal moments that the real one lacks, so this one's may not be real."]}, "run_times": {"this_property": ["r²SCAN single point (16 atoms, 48 k-points, spin-polarised, light settings): 17 s on 4 vCPUs (AMD EPYC).", "r²SCAN single point with exchange couplings (16 atoms, 360 k-points, spin-polarised): 19 min on 16 vCPUs (Intel Xeon).", "UppASD, classical Heisenberg Monte Carlo temperature scan with the model's ground state (4 spins and 1,360 couplings per cell, supercells of some thousands of spins): 6.2 min on 2 vCPUs (Intel Xeon).", "Together these used 5.2 vCPU-hours."]}}